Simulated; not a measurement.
{"formula": "Cu3PS4", "space_group": "Pmn2_1", "property": "point defect", "of": {"defect": "Br on S's site", "site": ["S", "4b", 0.2372, 0.668, 0.6183]}, "method": {"name": "HSE06 supercell at one k-point, with the atoms held where r²SCAN left them after a search in PBEsol, and corrected for its size", "program": "VASP 6.6.1, with our DFT code for the band gap and the permittivities, and pydefect 0.10.1 for the correction", "known_error": "Twenty donors' levels were 0.13 eV from measured ones on average, but the eight deeper than 0.1 eV were 0.3 off and the worst 1.2."}, "notes": ["Charges from +1 to −1 were calculated, in a supercell of 64 atoms whose images lie 11.3 Å apart. There, at one mean-value k-point, away from Γ, VASP relaxed twelve defect structures with PBEsol, and then, with r²SCAN, the best at each charge that the defect held. A relaxation stops, often at its first step in the second functional, once it is predicted to gain under 4 meV more in the first or 8 meV in the second, and that gain is counted. One that runs out of steps may have up to 50 meV left. The size correction (after Kumagai and Oba) uses a static permittivity of 9.6 to 10.2 by axis. Of three sites it is on the one that is lowest at a charge of +1, by 0.10 and 0.18 eV in PBEsol. Its other charges were started only there, and on another site its levels may differ.", "Only the nearest neighbours are listed, so longer bonds may be left out.", "The remaining notes are on the crystal's structure and ground state.", "r²SCAN puts Cu's and Ag's filled d levels too high, so such a compound's gap is typically 0.6 to 1.1 eV too narrow, and can close."], "caution": "Some of these results are doubtful; see the notes after them.", "values": {"host_band_gap_eV": 2.24, "stable_charges": [1, 0, -1], "transition_levels": [{"charges": "+1/0", "above_valence_band_eV": 0.77, "below_conduction_band_eV": 1.47}, {"charges": "0/-1", "above_valence_band_eV": 1.0, "below_conduction_band_eV": 1.24}]}, "structure": {"cell": {"a": 7.22, "b": 6.291, "c": 6.038}, "sites": [["Cu", "2a", 0, 0.1514, 0], ["Cu", "4b", 0.2471, 0.3248, 0.4924], ["P", "2a", 0, 0.8256, 0.5027], ["S", "2a", 0, 0.1355, 0.6231], ["S", "2a", 0, 0.8213, 0.158], ["S", "4b", 0.2372, 0.668, 0.6183]], "relaxed_in": "r²SCAN", "starting_structure": "a measured one from the Crystallography Open Database"}, "ground_state": {"method": "r²SCAN", "program": "our DFT code", "energy_above_hull_meV_per_atom": 0, "magnetic_order": "none"}, "notes_on_the_results": {"notes": ["VASP then ran HSE06 on three of the defect's structures and on the perfect cell, with the atoms held. Those are the states that were stable in r²SCAN or might become so, and the hybrid hasn't tested any other charge. The valence-band top is the perfect cell's highest level, moved by r²SCAN's step from its k-point to the true top, and the gap of 2.2 eV is HSE06's by our DFT code.", "As the Fermi level rises through the gap, the defect's charge goes from +1 to 0, then −1. (+1/0) lies 0.77 eV above the valence-band top and 1.47 eV below the conduction-band bottom. (0/−1) lies 1.00 eV above the valence-band top and 1.24 eV below the conduction-band bottom.", "Counting from the valence-band top, the study from r²SCAN's energies, in the same gap, has (+1/0) at 0.78 eV; (0/−1) at 1.23 eV. Not all of that study's levels are settled.", "At a charge of +1, it has 3 Cu at 2.49 to 2.62 Å and 1 P at 2.56 Å, where S had 1 P at 2.10 Å and 3 Cu at 2.26 to 2.32 Å. At a charge of 0, with one unpaired electron and 63% of the atoms' spin on one P, two Cu and two S, it has 3 Cu at 2.42 to 2.47 Å, where S had 1 P at 2.10 Å and 3 Cu at 2.26 to 2.32 Å, and one P atom has moved 1.2 Å away from the defect's site. At a charge of −1, it has 3 Cu at 2.41 to 2.48 Å, where S had 1 P at 2.10 Å and 3 Cu at 2.26 to 2.32 Å, and one P atom has moved 1.3 Å away from the defect's site.", "At a charge of +1, HSE06 leaves a force of 0.7 eV/Å, net of any in the perfect cell, on an atom, so that state might gain up to some tenths of an eV by relaxing.", "The charge 0 is stable by only 0.11 eV, which is within this method's error, so it may not be stable at all."]}, "run_times": {"this_property": ["Our DFT code, r²SCAN single point (16 atoms, 36 k-points): 8 s on 4 vCPUs (AMD EPYC).", "Our DFT code, HSE06 single point with band energies (16 atoms, 54 k-points, bands at 3 k-points): 85 s on 16 vCPUs (AMD EPYC).", "Our DFT code, r²SCAN single point with band energies (16 atoms, 64 k-points, bands at 4 k-points): 13 s on 4 vCPUs (AMD EPYC).", "Our DFT code, r²SCAN DFPT Γ-point phonons, permittivity and Born charges with their ground state (16 atoms, 96 k-points, further k-points of its own for the field's response): 80 s on 16 vCPUs (AMD EPYC).", "pydefect, finite-size charge corrections, 20 runs: 2 to 4 s each on 4 vCPUs, summing to 52 s.", "Its runs, timed or not, include those on the perfect crystal, and the semilocal search for the defect's structures."]}}